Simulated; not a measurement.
{"formula": "Na2Ca2IrO6", "space_group": "C2/m", "property": "magnetic ordering temperature, exchange couplings and magnons", "method": {"name": "r²SCAN fit to collinear orders' energies, with a classical Monte Carlo", "program": "The DFT code and UppASD 6.0.2", "known_error": "On insulators in our tests, it came within a quarter of the measured ordering temperature for 8 of 17, and was mostly too high."}, "notes": ["The couplings are from the energies of collinear orders, with the relaxed crystal held. 10 runs were made, in cells of up to 22 atoms. The k-meshes have 30 to 32 points.", "They are fitted to E = −Σ J e·e over pairs of unit vectors, so a positive J favours parallel spins. There are 5 couplings, out to 7.4 Å, which take in those of longer bonds. They have as many terms as there are energies, so nothing tests the fit.", "The magnons are from linear spin-wave theory without anisotropy.", "The Curie–Weiss temperature is much rougher than an ordering temperature, and can have the wrong sign where couplings compete.", "A coupling's neighbours are the number of such pairs that an atom of its first site has, on average.", "With the same couplings, quantum spins S would have mean-field and Curie–Weiss temperatures (S + 1)/S times as large as these classical ones.", "The values leave out spin–orbit coupling.", "The remaining notes are on the crystal's structure and ground state.", "With spin–orbit coupling a gap in r²SCAN is usually too narrow, so it needn't be nearer the real one than the gap without.", "The magnetic orders were compared without spin–orbit coupling, which is strong on Ir, and can change which is lowest.", "r²SCAN can choose the wrong magnetic order, or give one to a crystal that really has none."], "caution": "The crystal's structure or ground state is in some doubt; see the notes after the results.", "structure": {"cell": {"a": 5.774, "b": 9.678, "c": 5.774, "beta": 106.97}, "sites": [["Na", "4g", 0, 0.1561, 0], ["Ca", "4h", 0, 0.3377, 0.5], ["Ir", "2c", 0, 0, 0.5], ["O", "4i", 0.2162, 0, 0.2978], ["O", "8j", 0.1973, 0.1461, 0.6973]], "relaxed_in": "r²SCAN", "starting_structure": "a calculated one from the Alexandria database"}, "values": {"neel_temperature_K": 35, "mean_field_temperature_K": 52, "curie_weiss_temperature_K": -74, "model_keeps_the_order": true, "magnon_bandwidth_meV": 11, "fastest_magnon_speed_km_per_s": 6.5, "slowest_magnon_speed_km_per_s": 2.0, "mean_spins_with_what_they_induce_μB": {"Ir": 3.0}, "chief_couplings": [{"pair": "Ir–Ir", "distance_Å": 5.63, "neighbours": 4, "spins": "opposed", "J_meV": -2.71}, {"pair": "Ir–Ir", "distance_Å": 5.77, "neighbours": 2, "spins": "opposed", "J_meV": -2.2}, {"pair": "Ir–Ir", "distance_Å": 5.77, "neighbours": 2, "spins": "parallel", "J_meV": -1.39}, {"pair": "Ir–Ir", "distance_Å": 6.87, "neighbours": 2, "spins": "opposed", "J_meV": -0.49}, {"pair": "Ir–Ir", "distance_Å": 7.44, "neighbours": 4, "spins": "parallel", "J_meV": 0.0}]}, "ground_state": {"method": "r²SCAN", "program": "dft", "energy_above_hull_meV_per_atom": 55, "magnetic_order": "antiferromagnetic"}, "notes_on_the_results": {"notes": ["All of one atom's couplings add up to: Ir +13.4 meV. In such a sum each counts as positive where it favours this order. In the model, parallel spins lie 16 meV per spin above this order, with the structure held.", "In the model this order is stable against every small turn, so no spiral, canting or other order lies lower.", "The remaining notes are on the crystal's structure and ground state.", "Without a U, the gap in r²SCAN of a compound with moments on an open d shell can be several times too narrow."]}, "run_times": {"this_property": ["r²SCAN single point, 6 runs (22 atoms, spin-polarised): from 16 s (32 k-points) to 31 s (30 k-points) on 4 vCPUs (Intel Xeon), summing to 2.2 min.", "r²SCAN single point, 4 runs (22 atoms, 32 k-points, spin-polarised): 6 to 10 s each on 16 vCPUs (Intel Xeon), summing to 33 s.", "UppASD, classical Heisenberg Monte Carlo temperature scan with the model's ground state and spin waves (2 spins and 14 couplings per cell, supercells of some thousands of spins): 23 s on 16 vCPUs (AMD EPYC).", "Together these used 24 vCPU-minutes."]}}